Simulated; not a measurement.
{"formula": "Ca2SiF8", "space_group": "C2/m", "property": "refractive index and optical absorption", "method": {"name": "r²SCAN by independent particles, moved to HSE06's gap, without excitons, local fields, phonons or spin–orbit coupling", "program": "dft", "known_error": "In our tests on 54 crystals with direct gaps over 1.2 eV, it missed the refractive index measured below the gap by 3% on average, while Abbe numbers were about a quarter too high, and absorption near the edge was often only half the measured."}, "notes": ["The onsets rest on HSE06's gap, which is too narrow in such halides, and leave out excitons, which lower a real edge and so take back part of that error. In our tests on five, that gap lay from 1.5 eV under the measured edge of absorption to 0.3 above it.", "The remaining notes are on the crystal's structure and ground state.", "The gap of a halide in r²SCAN is typically 25 to 35% too narrow, by our tests."], "structure": {"cell": {"a": 9.183, "b": 7.021, "c": 4.434, "beta": 109.47}, "sites": [["Ca", "4i", 0.3373, 0, 0.6474], ["Si", "2a", 0, 0, 0], ["F", "4i", 0.1127, 0, 0.7777], ["F", "4i", 0.4059, 0, 0.1948], ["F", "8j", 0.1168, 0.1705, 0.2411]], "relaxed_in": "r²SCAN", "starting_structure": "a calculated one from the Alexandria database"}, "values": {"refractive_index_at_long_wavelengths": 1.43, "electronic_permittivity": 2.04, "refractive_index_at_589_nm": 1.43, "refractive_index_at_589_nm_by_polarisation": {"along b": 1.42, "at 13° from c": 1.44, "at 32° from a": 1.44}, "birefringence_at_long_wavelengths": 0.024, "birefringence_at_589_nm": 0.025, "abbe_number": 120, "onset_of_direct_absorption_at_1_per_μm_eV": 9.77, "onset_above_band_gap_eV": 0.2, "onset_of_direct_absorption_at_10_per_μm_eV": 10.92, "direct_absorption_at_589_nm_per_μm": 0, "efficiency_of_an_ideal_solar_cell_0.5_μm_thick_by_direct_absorption_percent": 0.0}, "ground_state": {"method": "r²SCAN", "program": "dft", "energy_above_hull_meV_per_atom": 16, "magnetic_order": "none"}, "notes_on_the_results": {"notes": ["Every transition is moved up by 1.37 eV, which makes the least direct gap 9.57 eV, as in HSE06. That is also its band gap.", "The transition across r²SCAN's least direct gap, at Γ, is weak: its Kane energy 2|p|²/m is 0.87 eV, as a mean over polarisations. The first transition at that point whose mean Kane energy is 1 eV or more lies 0.31 eV higher.", "Some polarisation reaches 1 per μm at 9.60 eV, and at 9.88 eV all of them do, a spread of 0.28 eV. The first polarisation lies at 48° from c and the last along b, 90° apart.", "Up to 17 eV, the mean ε₂, smoothed, has a peak of 3.0 at 13.0 eV."]}, "run_times": {"this_property": ["HSE06 single point with band energies (11 atoms, 36 k-points, bands at 6 k-points): 10 s on 16 vCPUs (AMD EPYC).", "r²SCAN single point with independent-particle optics, 2 runs (11 atoms, 147 k-points): 11 s (1 k-point for the optics, 36 empty bands) and 6.0 min (47 empty bands) on 4 vCPUs (AMD EPYC).", "Together these used 27 vCPU-minutes."]}}